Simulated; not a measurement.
{"step": "SiHCl* → SiH* + Cl*", "face": "CsCl-type RuSi(110)", "about": "Part of a network of reactions for the thermal atomic layer deposition of RuSi on itself. The slab was cut from the crystal at rev-vdW-DF2's lattice (a = 2.931 Å), and is 6.3 Å thick, with its lowest 50% of atoms held and Ru and Si outermost. In rev-vdW-DF2 it had the lowest surface energy of 8 endings of 5 low-index faces that aren't polar, each in its smallest cell, at chemical potentials midway between those of the film's equilibria with its two neighbouring solids. In rev-vdW-DF2's tests of this slab with Cl, CO and an adatom, a finer k-mesh than the energies' moved an energy of adsorption by up to 0.03 eV (1.5%), a wider cell (where the site was the same) by 0.02 eV (1.1%), and more held layers by 0.04 eV (2.2%), where the percentages are of those energies' mean size. The film is taken to be this form of the crystal, though it may grow in another, or be amorphous.", "method": "Plane-wave PAW DFT in our DFT code. rev-vdW-DF2 made the structures and vibrations, from starts that learned potentials proposed, and r²SCAN+rVV10, optB88-vdW and RPBE are single points on those structures. optB88-vdW is close kin to rev-vdW-DF2, so their agreement shows little, and RPBE has no dispersion, so it binds large fragments too weakly. A star marks what is adsorbed. Each fragment is alone in its cell on a clean face, where a film that grows is crowded and rough. Energies are electronic, with no zero-point energy unless they say so. The slab is Ru32Si32, with its lowest 32 atoms held, in a cell of 0.97 nm² by 22.5 Å, with a dipole correction. Its k-mesh is 2×2 shifted for structures and 3×3 for energies, which are extrapolated from a Gaussian smearing of 0.2 eV. Each energy had a search for lower electronic states. rev-vdW-DF2's also tested for a magnet, and the other methods have spin only where it found one. Wavenumbers are with the slab held still, so by the reduced mass the stretch of a bond to one of its atoms is too low, by up to about half where that atom is much the lighter. Reactants and products are each at their lowest found, and apart, from runs that aren't among those timed here. Atoms count as bonded within 1.22 times the sum of their covalent radii plus 0.1 Å, and hollows of different stacking aren't told apart.", "search": "The learned potential PET-MAD began 18 scans and 40 guesses with the bonds half made, and refined the lowest, which it also tried at 24 other places. Another learned potential climbed from 32 copies of the lowest tops. DFT tried 2 of the lowest paths, and a lower one may exist. Moves between sites and conformers are taken to be faster than the step. One calculator jumped between all these structures, which is the likely cause of any warning on its trajectory's energy.", "known_errors": ["Against 15 barriers of small molecules on Ru, Rh, Ir and NiAl, derived from measurements (three are those of functionals that match molecular beams, one of them RPBE), the mean absolute error was 0.41 eV (46% of the mean size) in rev-vdW-DF2, 0.50 (55%) in r²SCAN+rVV10, 0.35 (39%) in optB88-vdW and 0.16 (18%) in RPBE. On average rev-vdW-DF2 put the 7 from the gas 0.56 eV (77%) too low, the 5 splittings on the surface 0.29 eV (31%) too low and the 3 recombinations 0.28 eV (22%) too high. In rev-vdW-DF2, 29 differences between them of over 0.2 eV (0.87 on average) were 58% off, and 86% had the right sign. So rev-vdW-DF2 missed our pass mark (0.2 eV and 25%, with differences under 50% off and 85% right in sign). RPBE met it. Trends between faces are barely tested. No measured case had a halogen, a precursor or a large ligand, or was on Mo or a silicide.", "A random 162 steps were searched again on PET-MAD alone, about three times as hard and from another seed. In rev-vdW-DF2 its top was over 0.1 eV lower (about 14% of a typical barrier) in 24, and that much higher in 11. Only 10 of the lower ones were converged saddles that lead to the products, and those were at most 0.5 eV lower.", "As a test of the program alone, VASP made r²SCAN+rVV10 single points on the same structures for 1099 steps of smaller fragments without spin. Its barriers differed from our DFT code's by a mean 0.004 eV (0.6% of their mean size), and by at most 0.03."], "outcome": "The top is a saddle that was converged on DFT's forces, with a negative curvature along its mode. DFT relaxations from its two sides gave the structures before and after it. Those could stop at 0.05 eV/Å, so either may be a shelf and no true minimum.", "top_above_the_reactants_eV": {"rev-vdW-DF2": 0.55, "r²SCAN+rVV10": 0.57, "optB88-vdW": 0.6, "RPBE": 0.74, "range": "0.19 eV, 31% of their mean size (0.05 eV without RPBE)"}, "reaction_energy_eV": {"rev-vdW-DF2": 0.54, "r²SCAN+rVV10": 0.53, "optB88-vdW": 0.62, "RPBE": 0.76, "range": "0.23 eV, 38% of their mean size (0.09 eV without RPBE)", "signs": "agree"}, "rates": {"about": "By transition-state theory, at kT/h over the highest in free energy of the top and the two sides, with no tunnelling, diffusion or count of equivalent paths. Where two fragments meet, a constant is per site, and is to be multiplied by both coverages. The adsorbate's atoms vibrate harmonically on a rigid slab, with imaginary modes and those under 50 cm⁻¹ raised to that, which understates the entropy of what is loosely bound.", "°C": [200, 300, 400], "forward": {"rev-vdW-DF2_zero_point_change_to_the_top_eV": -0.03, "rev-vdW-DF2_prefactor_over_the_top_at_300_°C_per_s": "1.9e+12", "log10_rate_constant_per_s": {"rev-vdW-DF2": [6.7, 7.7, 8.4], "r²SCAN+rVV10": [6.5, 7.6, 8.3], "optB88-vdW": [6.2, 7.3, 8.1], "RPBE": [4.7, 6.0, 7.0], "range": [2.0, 1.7, 1.4], "range_without_RPBE": [0.5, 0.4, 0.3]}}, "backward": {"rev-vdW-DF2_zero_point_change_to_the_top_eV": 0.0, "rev-vdW-DF2_prefactor_over_the_top_at_300_°C_per_s": "1.6e+12", "log10_rate_constant_per_s": {"rev-vdW-DF2": [12.1, 12.1, 12.1], "r²SCAN+rVV10": [11.8, 11.9, 11.9], "optB88-vdW": [12.4, 12.3, 12.3], "RPBE": [12.4, 12.3, 12.3], "range": [0.6, 0.4, 0.4], "range_without_RPBE": [0.6, 0.4, 0.4]}}}, "in_rev-vdW-DF2": {"apart": {"SiHCl*": "Si to 2 Ru and 1 Si", "Cl*": "Cl to 2 Ru", "SiH*": "Si to 2 Ru and 1 Si"}, "along_the_path": {"before": {"eV_against_the_top_on_the_structures_mesh": -0.53, "parting_Si1–Cl3_Å": 2.1, "bonded": "Si to 2 Ru and 1 Si"}, "top": {"eV_against_the_top_on_the_structures_mesh": 0.0, "parting_Si1–Cl3_Å": 2.81, "bonded": "Si to 2 Ru and 1 Si; Cl to 1 Ru"}, "after": {"eV_against_the_top_on_the_structures_mesh": -0.01, "parting_Si1–Cl3_Å": 3.13, "bonded": "Si to 2 Ru and 1 Si; Cl to 1 Ru"}}, "at_the_top": {"bonds_to_the_slab_Å": {"Si1–Ru(s)": [2.32, 2.39], "Si1–Si(s)": [2.6], "Cl3–Ru(s)": [2.57]}, "own_bonds_Å": {"Si1–H2": 1.5}, "bader_charge_e": 0.0, "bader_charges_e": {"Si1": 1.13, "H2": -0.6, "Cl3": -0.53}, "work_function_eV": {"clean": 5.14, "with_it": 5.14}, "d_band_centre_of_the_bonded_atoms_when_clean_eV": -1.33, "largest_move_of_a_slab_atom_Å": 0.2, "wavenumbers_cm-1": "39 74 125 192 220 352 455 546 2096", "structure_Å": "Si1 0.00 0.00 1.76; H2 -0.01 0.08 3.26; Cl3 1.82 -2.08 2.23; Si(s) 1.52 -0.82 -0.18; Ru(s) -1.13 -0.83 -0.09; Ru(s) 0.58 1.50 -0.02; Ru(s) 2.28 -3.16 -0.06"}}, "doubts": ["Some of these results are doubtful; see the notes after them."], "notes_on_the_results": {"doubts": ["On a rigid slab the saddle has no imaginary mode, so its lowest one is left out of the rates."]}, "run_times": ["a search for a fragment's poses with the learned potential PET-MAD (67 atoms): 128 s on 16 vCPUs (Intel Xeon).", "a search for a step's saddles with the learned potential PET-MAD (67 atoms): 496 s on 16 vCPUs (AMD EPYC).", "rev-vdW-DF2 search for a saddle and its ends in our DFT code, with the learned potential PET-MAD choosing the steps (67 atoms): 482 s on 16 vCPUs (AMD EPYC).", "rev-vdW-DF2 relaxation of a slab in our DFT code (64 atoms): 22 s on 16 vCPUs (AMD EPYC).", "rev-vdW-DF2 single point on a slab in our DFT code, with a search for lower electronic states, 3 runs (64 to 67 atoms): 13 to 228 s each on 16 vCPUs (AMD EPYC).", "r²SCAN+rVV10 single point on a slab in our DFT code, with a search for lower electronic states, 2 runs (64 to 67 atoms): 57 to 87 s each on 16 vCPUs (AMD EPYC).", "optB88-vdW single point on a slab in our DFT code, with a search for lower electronic states, 2 runs (64 to 67 atoms): 25 to 36 s each on 16 vCPUs (AMD EPYC).", "RPBE single point on a slab in our DFT code, with a search for lower electronic states, 2 runs (64 to 67 atoms): 15 to 22 s each on 16 vCPUs (AMD EPYC).", "searches for saddles and their ends with a learned potential, and not DFT (67 atoms): 14 s on one shared H100.", "rev-vdW-DF2 force constants of an adsorbate by finite differences in our DFT code (67 atoms): 165 s on 16 vCPUs (AMD EPYC)."]}